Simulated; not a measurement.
{"formula": "LiTiTe2", "space_group": "P-3m1", "property": "optical response and colour of a metal", "method": {"name": "r²SCAN", "program": "dft", "known_error": "In our tests on 21 metals, its reflectance near 633 nm missed the measured one by 4 percentage points in the median, but by 19 to 28 in copper, TiN and AuAl₂, and in an earlier test by 38 in VN."}, "notes": ["The spectrum is that of independent particles, without local fields or spin–orbit coupling. The free electrons' damping isn't calculated, but taken as 0.1 eV. The transitions between bands are smeared by 0.1 eV, and their lifetimes, which would smooth peaks and dips, are left out.", "A reflectance is a flat surface's at normal incidence, and the colour is that of its mirror reflection in daylight. They and ε are means over polarisations. The film is free-standing and has that mean ε, and the sunlight is AM1.5G. The sphere is far smaller than the wavelength, and a value for a range is a mean over photon energy.", "These are the figures of the magnetic order that is given, and can change much with that order. The plasma energy and colour can be far off if the moments are false.", "The lowest plasmon is taken as the first energy at which ε₁ rises through zero with an ε₂ under 2, or under 5 if that zero is sharp. The strongest peak of energy loss can lie far higher.", "The remaining notes are on the crystal's structure and ground state.", "r²SCAN can give a metal moments that are too large, or that the real one lacks, and can choose the wrong order."], "caution": "The crystal's structure or ground state is in some doubt; see the notes after the results.", "values": {"unscreened_plasma_energy_of_free_electrons_eV": 1.21, "least_unscreened_plasma_energy_over_polarisations_eV": 0.65, "polarisation_of_plasmon_and_onset": "across c", "lowest_plasmon_eV": 1.14, "interband_onset_eV": null, "width_of_clear_window_above_plasmon_eV": 0.0, "reflectance_percent": {"450 nm": 31, "550 nm": 34, "633 nm": 32, "650 nm": 32}, "permittivity_at_633_nm": {"ε1": 10, "ε2": 6.2}, "interband_ε2": {"0.5 eV": 45, "0.75 eV": 13, "1 eV": 3.0, "1.25 eV": 1.3, "1.5 eV": 3.0, "2 eV": 6.5, "3 eV": 8.3, "5 eV": 6.1}, "colour_CIELAB": {"L*": 65, "a*": -2, "b*": 3, "C*": 3}, "sunlight_absorbed_by_an_opaque_piece_percent": 65, "daylight_through_a_10_nm_film_percent": 45, "width_of_hyperbolic_range_eV": 0.35, "absorption_of_a_small_sphere_in_water_um2_per_um3": {"400 to 700 nm": 9.8, "700 to 1350 nm": 6.8}, "mean_interband_ε2_from_800_to_2500_nm": 9.6}, "structure": {"cell": {"a": 4.002, "c": 6.896}, "sites": [["Li", "1a", 0, 0, 0], ["Ti", "1b", 0, 0, 0.5], ["Te", "2d", "1/3", "2/3", 0.2624]], "relaxed_in": "r²SCAN", "starting_structure": "a calculated one from the Materials Project"}, "ground_state": {"method": "r²SCAN", "program": "dft", "energy_above_hull_meV_per_atom": 0, "magnetic_order": "ferromagnetic", "kind_of_order_is_decided_in_this_method": false}, "notes_on_the_results": {"notes": ["The free electrons' plasma energy is 1.21 eV (1.4 across c and 0.6 along c). The plasmon is given for light polarised across c, where the crystal conducts best. That polarisation's ε₁ first rises through zero at 0.15 eV, but with an ε₂ of 82 that is too damped to count as a plasmon. The lowest zero that is sharp, or has little loss, is the plasmon at 1.14 eV. By axis, the lowest plasmons are: 1.14 eV (a zero at 0.15 eV is too damped) across c and none under 8 eV (a zero at 0.13 eV is too damped) along c.", "Up to 8 eV, the mean ε₂ of the transitions between bands has local peaks of 46 at 0.5 eV, 11 at 3.7 eV and 8.7 at 7.0 eV. For light polarised across c, the ε₂ of the transitions between bands is already over 1 at 0.3 eV, the lowest energy that is looked at, so no onset is given. It is over 1 at the plasmon, so no clear window, in which it would stay under 1, opens there.", "Between 0.5 and 5 eV, a small sphere of it in water absorbs with its most prominent peak at 1.05 eV, where its cross-section for each volume is 32 μm² per μm³ and ε is −3.2 + 2.3i for the polarisation that absorbs most. By 5 eV that cross-section has risen further, to 52. The sphere's plasmon needs ε₁ near −3.5 and a small ε₂.", "From 0.73 eV to 1.08 eV the crystal is hyperbolic: ε₁ is negative for one polarisation and positive for another, and in both larger in size than ε₂. The loss matters least at 0.96 eV, where ε is −7.4 + 4.4i across c and 11 + 2.7i along c. Its lower end is set by the negative ε₁, and just beyond it ε is −22 + 23i across c. Its upper end is set by the negative ε₁, and just beyond it ε is −1.6 + 1.8i across c.", "The remaining notes are on the crystal's structure and ground state.", "Learned potentials relaxed some other structures of this formula and put them higher, and DFT didn't calculate them, so one may still be lower.", "The magnetic order is undecided, since the lowest states are too close to rank with confidence.", "The Ti ions lie on a symmetry axis and, by a rough count from the net moment, may have their d level partly filled, and no run started from a Jahn–Teller distortion that alternates from ion to ion. So r²SCAN could have missed a gap that needs such a distortion, or an order of the orbitals or charges."]}, "run_times": {"this_property": ["r²SCAN single point with independent-particle optics (4 atoms, 2,890 k-points, 33 empty bands, spin-polarised): 3.8 min on 16 vCPUs (AMD EPYC)."]}}